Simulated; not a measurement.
{"formula": "Sc2Pd3In2", "space_group": "R-3m", "property": "Bader charges", "method": {"name": "r²SCAN, with Bader's analysis of the density", "program": "our DFT code", "known_error": "In our tests on over 100 crystals, our DFT code's and VASP's mean charges of an element differed by 0.01 e in the median, and by about 0.3 e at most, in perchlorates, where our DFT code's match a calculation with all the electrons."}, "notes": ["Sites are numbered by element in the order of the structure's list, and are given only where an element's atoms differ by 0.05 e or more.", "A Bader charge is not an oxidation state: in a salt it's usually smaller, and in an alloy it also counts how the atoms share the space.", "Our own script averages the atoms' charges, and gives any maximum of the density on a bond between two like atoms of a non-metal or metalloid to those atoms.", "Electrons between the atoms, as in an electride, count as an atom's unless the density has a maximum there."], "values": {"mean_charges_e": {"Sc": 1.62, "Pd": -1.2, "In": 0.18}, "charges_of_unlike_sites_e": {"Pd1": -1.02, "Pd2": -1.29}, "mean_basin_volumes_Å3": {"Sc": 11.2, "Pd": 22.5, "In": 22.1}}, "structure": {"cell": {"a": 4.664, "c": 21.376}, "sites": [["Sc", "6c", 0, 0, 0.3833], ["Pd", "3a", 0, 0, 0], ["Pd", "6c", 0, 0, 0.256], ["In", "6c", 0, 0, 0.1291]], "relaxed_in": "r²SCAN", "starting_structure": "a calculated one from the Alexandria database"}, "ground_state": {"method": "r²SCAN", "program": "our DFT code", "energy_above_hull_meV_per_atom": 66, "magnetic_order": "none"}, "run_times": {"this_property": ["Our DFT code, r²SCAN single point with Bader charges (7 atoms, 864 k-points): 22 s on 4 vCPUs (AMD EPYC)."]}}